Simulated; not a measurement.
{"series": "on several surfaces: NiCp₂ binds at X–H and loses Cp as CpH", "what_changes": "the surface", "about": "These values are gathered from the members' own records, and the series may have further members that aren't given here. A pair of members is compared in the methods that have both. The methods disagree on it if two put it in opposite orders, each by more than any stated margin, and it's otherwise too close to tell if one is within that margin. Signs are counted likewise. A percentage is null where the mean size is within the margin. Agreement between methods doesn't show that they're right.", "quantities": [{"quantity": "the barrier from the lowest earlier minimum on the surface to the saddle, in eV", "methods_and_checks": [{"for": ["Si(100)-(2×1), with one H on each dimer atom"], "about": "Plane-wave PAW DFT on slabs in the DFT code, with no zero-point terms. A learned potential proposed the structures, r²SCAN+rVV10 converged them, and any other method is a single point on those. This sort of step hasn't been checked against measurements. Where 17 of our saddles' energies from the gas were set against experiments, mostly for small molecules on silicon and metals, r²SCAN+rVV10 was off by 0.38 eV on average (70% of their mean size), and too low in 16. On the same structures the error was 0.30 eV (55%) in rev-vdW-DF2, 0.28 eV (51%) in RPBE. RPBE has no dispersion term, so can put a state that dispersion binds, as it does a large adsorbed molecule, far too high. The methods' agreement is therefore also counted without it. A value “on a cluster” is a hybrid's on the slab, corrected to the named method on a cluster that is cut from it, and so isn't independent of that hybrid's."}, {"for": ["hydroxylated monoclinic HfO₂(-111), with 2.3 terminal OH and 2.3 bridging OH per nm²", "hydroxylated α-Al₂O₃(0001), with 15.3 bridging OH per nm²", "α-cristobalite SiO₂(101) with 4.9 single silanols per nm²", "β-Si₃N₄(0001) with 6.0 NH₂ and 6.0 NH per nm²"], "about": "Plane-wave PAW DFT on slabs in the DFT code, with no zero-point terms. A learned potential proposed the structures, r²SCAN+rVV10 converged them, and any other method is a single point on those. This sort of step missed our check against measurements. Against 4 measured apparent activation energies, of silanes with silica's OH and of water with Al–CH₃, with zero-point terms added, r²SCAN+rVV10 was off by 0.27 eV on average (31% of their mean size), and too low in 2. On the same structures the error was 0.26 eV (30%) in HSE06-D3(BJ), 0.28 eV (33%) in rev-vdW-DF2, 0.48 eV (56%) in RPBE. Of 5 differences over 0.3 eV between those cases, r²SCAN+rVV10 had the right sign in 3, and was off by 0.45 eV (55%) on average. One reference was measured in supercritical CO₂, and one is our slope through two measured rates. No barrier of a metal precursor, or on a nitride, was checked. As a rough test of energies, one molecule's ligand exchanges in r²SCAN+rVV10 released this share of a whole cycle's measured heat, which includes the film's condensation: 72% for Al₂O₃. RPBE has no dispersion term, so can put a state that dispersion binds, as it does a large adsorbed molecule, far too high. The methods' agreement is therefore also counted without it."}], "members": [{"member": "Si(100)-(2×1), with one H on each dimer atom", "note": "Its own record lists a doubt.", "r²SCAN+rVV10": 0.78, "HSE06-D3(BJ)": 1.2, "rev-vdW-DF2": 0.72, "RPBE": 1.02}, {"member": "hydroxylated monoclinic HfO₂(-111), with 2.3 terminal OH and 2.3 bridging OH per nm²", "note": "Its own record lists a doubt. Its barrier is out of a deeper well, in which a ligand has passed to the surface.", "r²SCAN+rVV10": 1.26, "HSE06-D3(BJ)": 1.39, "rev-vdW-DF2": 1.06, "RPBE": 1.4, "ωB97M-V": 1.53}, {"member": "hydroxylated α-Al₂O₃(0001), with 15.3 bridging OH per nm²", "r²SCAN+rVV10": 1.97, "HSE06-D3(BJ)": 1.79, "rev-vdW-DF2": 1.92, "RPBE": 2.11, "ωB97M-V": 1.92}, {"member": "α-cristobalite SiO₂(101) with 4.9 single silanols per nm²", "note": "The program warned of one of its states in rev-vdW-DF2.", "r²SCAN+rVV10": 1.01, "HSE06-D3(BJ)": 1.0, "rev-vdW-DF2": 1.03, "RPBE": 1.33}, {"member": "β-Si₃N₄(0001) with 6.0 NH₂ and 6.0 NH per nm²", "r²SCAN+rVV10": 1.78, "HSE06-D3(BJ)": 1.7, "rev-vdW-DF2": 1.78, "RPBE": 2.41}], "agreement": {"margin": 0.03, "all methods but RPBE": {"on_each_member's_sign": {"agree": 5, "disagree": 0}, "on_each_pair's_order": {"agree": 8, "disagree": 1, "too_close_to_tell": 1}}, "all methods": {"on_each_member's_sign": {"agree": 5, "disagree": 0}, "on_each_pair's_order": {"agree": 7, "disagree": 2, "too_close_to_tell": 1}}, "HSE06-D3(BJ) against r²SCAN+rVV10": {"on_each_member's_sign": {"agree": 5, "disagree": 0}, "on_each_pair's_order": {"agree": 9, "disagree": 1}, "mean_difference": 0.056, "mean_absolute_difference_as_percent_of_the_mean_size": 12.1, "mean_absolute_difference_in_changes_between_members_as_percent_of_their_mean_size": 44.8}, "rev-vdW-DF2 against r²SCAN+rVV10": {"on_each_member's_sign": {"agree": 5, "disagree": 0}, "on_each_pair's_order": {"agree": 9, "disagree": 0, "too_close_to_tell": 1}, "mean_difference": -0.058, "mean_absolute_difference_as_percent_of_the_mean_size": 4.9, "mean_absolute_difference_in_changes_between_members_as_percent_of_their_mean_size": 15.9}, "ωB97M-V against r²SCAN+rVV10": {"on_each_member's_sign": {"agree": 2, "disagree": 0}, "on_each_pair's_order": {"agree": 1, "disagree": 0}, "mean_difference": 0.11, "mean_absolute_difference_as_percent_of_the_mean_size": 9.9, "mean_absolute_difference_in_changes_between_members_as_percent_of_their_mean_size": 45.1}, "RPBE against r²SCAN+rVV10": {"on_each_member's_sign": {"agree": 5, "disagree": 0}, "on_each_pair's_order": {"agree": 9, "disagree": 1}, "mean_difference": 0.294, "mean_absolute_difference_as_percent_of_the_mean_size": 21.6, "mean_absolute_difference_in_changes_between_members_as_percent_of_their_mean_size": 36.8}}}, {"quantity": "the largest rise on the whole way from the reactants to the products, any desorption included, in eV", "methods_and_checks": [{"for": ["Si(100)-(2×1), with one H on each dimer atom"], "about": "Plane-wave PAW DFT on slabs in the DFT code, with no zero-point terms. A learned potential proposed the structures, r²SCAN+rVV10 converged them, and any other method is a single point on those. This sort of step hasn't been checked against measurements. Where 17 of our saddles' energies from the gas were set against experiments, mostly for small molecules on silicon and metals, r²SCAN+rVV10 was off by 0.38 eV on average (70% of their mean size), and too low in 16. On the same structures the error was 0.30 eV (55%) in rev-vdW-DF2, 0.28 eV (51%) in RPBE. RPBE has no dispersion term, so can put a state that dispersion binds, as it does a large adsorbed molecule, far too high. The methods' agreement is therefore also counted without it. A value “on a cluster” is a hybrid's on the slab, corrected to the named method on a cluster that is cut from it, and so isn't independent of that hybrid's."}, {"for": ["hydroxylated monoclinic HfO₂(-111), with 2.3 terminal OH and 2.3 bridging OH per nm²", "hydroxylated α-Al₂O₃(0001), with 15.3 bridging OH per nm²", "α-cristobalite SiO₂(101) with 4.9 single silanols per nm²", "β-Si₃N₄(0001) with 6.0 NH₂ and 6.0 NH per nm²"], "about": "Plane-wave PAW DFT on slabs in the DFT code, with no zero-point terms. A learned potential proposed the structures, r²SCAN+rVV10 converged them, and any other method is a single point on those. This sort of step missed our check against measurements. Against 4 measured apparent activation energies, of silanes with silica's OH and of water with Al–CH₃, with zero-point terms added, r²SCAN+rVV10 was off by 0.27 eV on average (31% of their mean size), and too low in 2. On the same structures the error was 0.26 eV (30%) in HSE06-D3(BJ), 0.28 eV (33%) in rev-vdW-DF2, 0.48 eV (56%) in RPBE. Of 5 differences over 0.3 eV between those cases, r²SCAN+rVV10 had the right sign in 3, and was off by 0.45 eV (55%) on average. One reference was measured in supercritical CO₂, and one is our slope through two measured rates. No barrier of a metal precursor, or on a nitride, was checked. As a rough test of energies, one molecule's ligand exchanges in r²SCAN+rVV10 released this share of a whole cycle's measured heat, which includes the film's condensation: 72% for Al₂O₃. RPBE has no dispersion term, so can put a state that dispersion binds, as it does a large adsorbed molecule, far too high. The methods' agreement is therefore also counted without it."}], "members": [{"member": "Si(100)-(2×1), with one H on each dimer atom", "note": "Its own record lists a doubt.", "r²SCAN+rVV10": 0.78, "HSE06-D3(BJ)": 1.2, "rev-vdW-DF2": 0.72, "RPBE": 1.38}, {"member": "hydroxylated monoclinic HfO₂(-111), with 2.3 terminal OH and 2.3 bridging OH per nm²", "note": "Its own record lists a doubt. Its barrier is out of a deeper well, in which a ligand has passed to the surface.", "r²SCAN+rVV10": 1.26, "HSE06-D3(BJ)": 1.45, "rev-vdW-DF2": 1.06, "RPBE": 1.74, "ωB97M-V": 1.53}, {"member": "hydroxylated α-Al₂O₃(0001), with 15.3 bridging OH per nm²", "r²SCAN+rVV10": 1.97, "HSE06-D3(BJ)": 1.79, "rev-vdW-DF2": 2.03, "RPBE": 2.34, "ωB97M-V": 1.92}, {"member": "α-cristobalite SiO₂(101) with 4.9 single silanols per nm²", "r²SCAN+rVV10": 1.29, "HSE06-D3(BJ)": 1.13, "rev-vdW-DF2": 1.15, "RPBE": 1.5}, {"member": "β-Si₃N₄(0001) with 6.0 NH₂ and 6.0 NH per nm²", "r²SCAN+rVV10": 1.78, "HSE06-D3(BJ)": 1.7, "rev-vdW-DF2": 1.78, "RPBE": 2.67}], "agreement": {"margin": 0.03, "all methods but RPBE": {"on_each_member's_sign": {"agree": 5, "disagree": 0}, "on_each_pair's_order": {"agree": 8, "disagree": 2}}, "all methods": {"on_each_member's_sign": {"agree": 5, "disagree": 0}, "on_each_pair's_order": {"agree": 7, "disagree": 3}}, "HSE06-D3(BJ) against r²SCAN+rVV10": {"on_each_member's_sign": {"agree": 5, "disagree": 0}, "on_each_pair's_order": {"agree": 8, "disagree": 1, "too_close_to_tell": 1}, "mean_difference": 0.038, "mean_absolute_difference_as_percent_of_the_mean_size": 14.5, "mean_absolute_difference_in_changes_between_members_as_percent_of_their_mean_size": 53.4}, "rev-vdW-DF2 against r²SCAN+rVV10": {"on_each_member's_sign": {"agree": 5, "disagree": 0}, "on_each_pair's_order": {"agree": 9, "disagree": 0, "too_close_to_tell": 1}, "mean_difference": -0.068, "mean_absolute_difference_as_percent_of_the_mean_size": 6.5, "mean_absolute_difference_in_changes_between_members_as_percent_of_their_mean_size": 22.8}, "ωB97M-V against r²SCAN+rVV10": {"on_each_member's_sign": {"agree": 2, "disagree": 0}, "on_each_pair's_order": {"agree": 1, "disagree": 0}, "mean_difference": 0.11, "mean_absolute_difference_as_percent_of_the_mean_size": 9.9, "mean_absolute_difference_in_changes_between_members_as_percent_of_their_mean_size": 45.1}, "RPBE against r²SCAN+rVV10": {"on_each_member's_sign": {"agree": 5, "disagree": 0}, "on_each_pair's_order": {"agree": 8, "disagree": 1, "too_close_to_tell": 1}, "mean_difference": 0.51, "mean_absolute_difference_as_percent_of_the_mean_size": 36.0, "mean_absolute_difference_in_changes_between_members_as_percent_of_their_mean_size": 54.8}}}, {"quantity": "the saddle's energy from the gas, in eV", "methods_and_checks": [{"for": ["Si(100)-(2×1), with one H on each dimer atom"], "about": "Plane-wave PAW DFT on slabs in the DFT code, with no zero-point terms. A learned potential proposed the structures, r²SCAN+rVV10 converged them, and any other method is a single point on those. This sort of step hasn't been checked against measurements. Where 17 of our saddles' energies from the gas were set against experiments, mostly for small molecules on silicon and metals, r²SCAN+rVV10 was off by 0.38 eV on average (70% of their mean size), and too low in 16. On the same structures the error was 0.30 eV (55%) in rev-vdW-DF2, 0.28 eV (51%) in RPBE. RPBE has no dispersion term, so can put a state that dispersion binds, as it does a large adsorbed molecule, far too high. The methods' agreement is therefore also counted without it. A value “on a cluster” is a hybrid's on the slab, corrected to the named method on a cluster that is cut from it, and so isn't independent of that hybrid's."}, {"for": ["hydroxylated monoclinic HfO₂(-111), with 2.3 terminal OH and 2.3 bridging OH per nm²", "hydroxylated α-Al₂O₃(0001), with 15.3 bridging OH per nm²", "α-cristobalite SiO₂(101) with 4.9 single silanols per nm²", "β-Si₃N₄(0001) with 6.0 NH₂ and 6.0 NH per nm²"], "about": "Plane-wave PAW DFT on slabs in the DFT code, with no zero-point terms. A learned potential proposed the structures, r²SCAN+rVV10 converged them, and any other method is a single point on those. This sort of step missed our check against measurements. Against 4 measured apparent activation energies, of silanes with silica's OH and of water with Al–CH₃, with zero-point terms added, r²SCAN+rVV10 was off by 0.27 eV on average (31% of their mean size), and too low in 2. On the same structures the error was 0.26 eV (30%) in HSE06-D3(BJ), 0.28 eV (33%) in rev-vdW-DF2, 0.48 eV (56%) in RPBE. Of 5 differences over 0.3 eV between those cases, r²SCAN+rVV10 had the right sign in 3, and was off by 0.45 eV (55%) on average. One reference was measured in supercritical CO₂, and one is our slope through two measured rates. No barrier of a metal precursor, or on a nitride, was checked. As a rough test of energies, one molecule's ligand exchanges in r²SCAN+rVV10 released this share of a whole cycle's measured heat, which includes the film's condensation: 72% for Al₂O₃. RPBE has no dispersion term, so can put a state that dispersion binds, as it does a large adsorbed molecule, far too high. The methods' agreement is therefore also counted without it."}], "members": [{"member": "Si(100)-(2×1), with one H on each dimer atom", "note": "Its own record lists a doubt.", "r²SCAN+rVV10": 0.29, "HSE06-D3(BJ)": 0.6, "rev-vdW-DF2": 0.24, "RPBE": 1.38}, {"member": "hydroxylated monoclinic HfO₂(-111), with 2.3 terminal OH and 2.3 bridging OH per nm²", "note": "Its own record lists a doubt. Its barrier is out of a deeper well, in which a ligand has passed to the surface. Its saddle is very loose, or another motion's.", "r²SCAN+rVV10": 0.17, "HSE06-D3(BJ)": 0.11, "rev-vdW-DF2": 0.35, "RPBE": 1.74, "ωB97M-V": 0.4}, {"member": "hydroxylated α-Al₂O₃(0001), with 15.3 bridging OH per nm²", "r²SCAN+rVV10": 1.22, "HSE06-D3(BJ)": 0.96, "rev-vdW-DF2": 1.28, "RPBE": 2.34, "ωB97M-V": 1.1}, {"member": "α-cristobalite SiO₂(101) with 4.9 single silanols per nm²", "note": "The program warned of one of its states in rev-vdW-DF2.", "r²SCAN+rVV10": 0.34, "HSE06-D3(BJ)": 0.29, "rev-vdW-DF2": 0.46, "RPBE": 1.5}, {"member": "β-Si₃N₄(0001) with 6.0 NH₂ and 6.0 NH per nm²", "r²SCAN+rVV10": 1.27, "HSE06-D3(BJ)": 1.14, "rev-vdW-DF2": 1.34, "RPBE": 2.67}], "agreement": {"margin": 0.03, "all methods but RPBE": {"on_each_member's_sign": {"agree": 5, "disagree": 0}, "on_each_pair's_order": {"agree": 8, "disagree": 2}}, "all methods": {"on_each_member's_sign": {"agree": 5, "disagree": 0}, "on_each_pair's_order": {"agree": 7, "disagree": 3}}, "HSE06-D3(BJ) against r²SCAN+rVV10": {"on_each_member's_sign": {"agree": 5, "disagree": 0}, "on_each_pair's_order": {"agree": 9, "disagree": 1}, "mean_difference": -0.038, "mean_absolute_difference_as_percent_of_the_mean_size": 24.6, "mean_absolute_difference_in_changes_between_members_as_percent_of_their_mean_size": 39.0}, "rev-vdW-DF2 against r²SCAN+rVV10": {"on_each_member's_sign": {"agree": 5, "disagree": 0}, "on_each_pair's_order": {"agree": 9, "disagree": 1}, "mean_difference": 0.076, "mean_absolute_difference_as_percent_of_the_mean_size": 14.6, "mean_absolute_difference_in_changes_between_members_as_percent_of_their_mean_size": 16.6}, "ωB97M-V against r²SCAN+rVV10": {"on_each_member's_sign": {"agree": 2, "disagree": 0}, "on_each_pair's_order": {"agree": 1, "disagree": 0}, "mean_difference": 0.055, "mean_absolute_difference_as_percent_of_the_mean_size": 25.2, "mean_absolute_difference_in_changes_between_members_as_percent_of_their_mean_size": 33.3}, "RPBE against r²SCAN+rVV10": {"on_each_member's_sign": {"agree": 5, "disagree": 0}, "on_each_pair's_order": {"agree": 8, "disagree": 2}, "mean_difference": 1.27, "mean_absolute_difference_as_percent_of_the_mean_size": 192.7, "mean_absolute_difference_in_changes_between_members_as_percent_of_their_mean_size": 39.6}}}, {"quantity": "the adsorption energy, in eV", "methods_and_checks": [{"for": ["Si(100)-(2×1), with one H on each dimer atom"], "about": "Plane-wave PAW DFT on slabs in the DFT code, with no zero-point terms. A learned potential proposed the structures, r²SCAN+rVV10 converged them, and any other method is a single point on those. This sort of step hasn't been checked against measurements. Where 17 of our saddles' energies from the gas were set against experiments, mostly for small molecules on silicon and metals, r²SCAN+rVV10 was off by 0.38 eV on average (70% of their mean size), and too low in 16. On the same structures the error was 0.30 eV (55%) in rev-vdW-DF2, 0.28 eV (51%) in RPBE. RPBE has no dispersion term, so can put a state that dispersion binds, as it does a large adsorbed molecule, far too high. The methods' agreement is therefore also counted without it. A value “on a cluster” is a hybrid's on the slab, corrected to the named method on a cluster that is cut from it, and so isn't independent of that hybrid's."}, {"for": ["hydroxylated monoclinic HfO₂(-111), with 2.3 terminal OH and 2.3 bridging OH per nm²", "hydroxylated α-Al₂O₃(0001), with 15.3 bridging OH per nm²", "α-cristobalite SiO₂(101) with 4.9 single silanols per nm²", "β-Si₃N₄(0001) with 6.0 NH₂ and 6.0 NH per nm²"], "about": "Plane-wave PAW DFT on slabs in the DFT code, with no zero-point terms. A learned potential proposed the structures, r²SCAN+rVV10 converged them, and any other method is a single point on those. This sort of step missed our check against measurements. Against 4 measured apparent activation energies, of silanes with silica's OH and of water with Al–CH₃, with zero-point terms added, r²SCAN+rVV10 was off by 0.27 eV on average (31% of their mean size), and too low in 2. On the same structures the error was 0.26 eV (30%) in HSE06-D3(BJ), 0.28 eV (33%) in rev-vdW-DF2, 0.48 eV (56%) in RPBE. Of 5 differences over 0.3 eV between those cases, r²SCAN+rVV10 had the right sign in 3, and was off by 0.45 eV (55%) on average. One reference was measured in supercritical CO₂, and one is our slope through two measured rates. No barrier of a metal precursor, or on a nitride, was checked. As a rough test of energies, one molecule's ligand exchanges in r²SCAN+rVV10 released this share of a whole cycle's measured heat, which includes the film's condensation: 72% for Al₂O₃. RPBE has no dispersion term, so can put a state that dispersion binds, as it does a large adsorbed molecule, far too high. The methods' agreement is therefore also counted without it."}], "members": [{"member": "Si(100)-(2×1), with one H on each dimer atom", "note": "Its own record lists a doubt.", "r²SCAN+rVV10": -0.49, "HSE06-D3(BJ)": -0.6, "rev-vdW-DF2": -0.48, "RPBE": 0.36}, {"member": "hydroxylated monoclinic HfO₂(-111), with 2.3 terminal OH and 2.3 bridging OH per nm²", "note": "Its own record lists a doubt. Its barrier is out of a deeper well, in which a ligand has passed to the surface.", "r²SCAN+rVV10": -0.92, "HSE06-D3(BJ)": -0.97, "rev-vdW-DF2": -0.71, "RPBE": 0.35, "ωB97M-V": -0.95}, {"member": "hydroxylated α-Al₂O₃(0001), with 15.3 bridging OH per nm²", "r²SCAN+rVV10": -0.75, "HSE06-D3(BJ)": -0.83, "rev-vdW-DF2": -0.64, "RPBE": 0.23, "ωB97M-V": -0.82}, {"member": "α-cristobalite SiO₂(101) with 4.9 single silanols per nm²", "r²SCAN+rVV10": -0.67, "HSE06-D3(BJ)": -0.71, "rev-vdW-DF2": -0.57, "RPBE": 0.17}, {"member": "β-Si₃N₄(0001) with 6.0 NH₂ and 6.0 NH per nm²", "r²SCAN+rVV10": -0.51, "HSE06-D3(BJ)": -0.56, "rev-vdW-DF2": -0.44, "RPBE": 0.26}], "agreement": {"margin": 0.03, "all methods but RPBE": {"on_each_member's_sign": {"agree": 5, "disagree": 0}, "on_each_pair's_order": {"agree": 9, "disagree": 0, "too_close_to_tell": 1}}, "all methods": {"on_each_member's_sign": {"agree": 0, "disagree": 5}, "on_each_pair's_order": {"agree": 3, "disagree": 5, "too_close_to_tell": 2}}, "HSE06-D3(BJ) against r²SCAN+rVV10": {"on_each_member's_sign": {"agree": 5, "disagree": 0}, "on_each_pair's_order": {"agree": 9, "disagree": 0, "too_close_to_tell": 1}, "mean_difference": -0.066, "mean_absolute_difference_as_percent_of_the_mean_size": 9.9, "mean_absolute_difference_in_changes_between_members_as_percent_of_their_mean_size": 15.5}, "rev-vdW-DF2 against r²SCAN+rVV10": {"on_each_member's_sign": {"agree": 5, "disagree": 0}, "on_each_pair's_order": {"agree": 9, "disagree": 0, "too_close_to_tell": 1}, "mean_difference": 0.1, "mean_absolute_difference_as_percent_of_the_mean_size": 15.0, "mean_absolute_difference_in_changes_between_members_as_percent_of_their_mean_size": 40.0}, "ωB97M-V against r²SCAN+rVV10": {"on_each_member's_sign": {"agree": 2, "disagree": 0}, "on_each_pair's_order": {"agree": 1, "disagree": 0}, "mean_difference": -0.05, "mean_absolute_difference_as_percent_of_the_mean_size": 6.0, "mean_absolute_difference_in_changes_between_members_as_percent_of_their_mean_size": 23.5}, "RPBE against r²SCAN+rVV10": {"on_each_member's_sign": {"agree": 0, "disagree": 5}, "on_each_pair's_order": {"agree": 3, "disagree": 4, "too_close_to_tell": 3}, "mean_difference": 0.942, "mean_absolute_difference_as_percent_of_the_mean_size": 141.0, "mean_absolute_difference_in_changes_between_members_as_percent_of_their_mean_size": 103.6}}}, {"quantity": "the reaction energy, in eV", "methods_and_checks": [{"for": ["Si(100)-(2×1), with one H on each dimer atom"], "about": "Plane-wave PAW DFT on slabs in the DFT code, with no zero-point terms. A learned potential proposed the structures, r²SCAN+rVV10 converged them, and any other method is a single point on those. This sort of step hasn't been checked against measurements. Where 17 of our saddles' energies from the gas were set against experiments, mostly for small molecules on silicon and metals, r²SCAN+rVV10 was off by 0.38 eV on average (70% of their mean size), and too low in 16. On the same structures the error was 0.30 eV (55%) in rev-vdW-DF2, 0.28 eV (51%) in RPBE. RPBE has no dispersion term, so can put a state that dispersion binds, as it does a large adsorbed molecule, far too high. The methods' agreement is therefore also counted without it. A value “on a cluster” is a hybrid's on the slab, corrected to the named method on a cluster that is cut from it, and so isn't independent of that hybrid's."}, {"for": ["hydroxylated monoclinic HfO₂(-111), with 2.3 terminal OH and 2.3 bridging OH per nm²", "hydroxylated α-Al₂O₃(0001), with 15.3 bridging OH per nm²", "α-cristobalite SiO₂(101) with 4.9 single silanols per nm²", "β-Si₃N₄(0001) with 6.0 NH₂ and 6.0 NH per nm²"], "about": "Plane-wave PAW DFT on slabs in the DFT code, with no zero-point terms. A learned potential proposed the structures, r²SCAN+rVV10 converged them, and any other method is a single point on those. This sort of step missed our check against measurements. Against 4 measured apparent activation energies, of silanes with silica's OH and of water with Al–CH₃, with zero-point terms added, r²SCAN+rVV10 was off by 0.27 eV on average (31% of their mean size), and too low in 2. On the same structures the error was 0.26 eV (30%) in HSE06-D3(BJ), 0.28 eV (33%) in rev-vdW-DF2, 0.48 eV (56%) in RPBE. Of 5 differences over 0.3 eV between those cases, r²SCAN+rVV10 had the right sign in 3, and was off by 0.45 eV (55%) on average. One reference was measured in supercritical CO₂, and one is our slope through two measured rates. No barrier of a metal precursor, or on a nitride, was checked. As a rough test of energies, one molecule's ligand exchanges in r²SCAN+rVV10 released this share of a whole cycle's measured heat, which includes the film's condensation: 72% for Al₂O₃. RPBE has no dispersion term, so can put a state that dispersion binds, as it does a large adsorbed molecule, far too high. The methods' agreement is therefore also counted without it."}], "members": [{"member": "Si(100)-(2×1), with one H on each dimer atom", "note": "Its own record lists a doubt.", "r²SCAN+rVV10": -0.03, "HSE06-D3(BJ)": 0.3, "rev-vdW-DF2": -0.45, "RPBE": 0.21}, {"member": "hydroxylated monoclinic HfO₂(-111), with 2.3 terminal OH and 2.3 bridging OH per nm²", "note": "Its own record lists a doubt. Its barrier is out of a deeper well, in which a ligand has passed to the surface.", "r²SCAN+rVV10": -0.1, "HSE06-D3(BJ)": -0.1, "rev-vdW-DF2": -0.23, "RPBE": 0.54, "ωB97M-V": -0.03}, {"member": "hydroxylated α-Al₂O₃(0001), with 15.3 bridging OH per nm²", "r²SCAN+rVV10": 0.23, "HSE06-D3(BJ)": -0.03, "rev-vdW-DF2": 0.47, "RPBE": 0.88, "ωB97M-V": 0.0}, {"member": "α-cristobalite SiO₂(101) with 4.9 single silanols per nm²", "r²SCAN+rVV10": 0.43, "HSE06-D3(BJ)": 0.24, "rev-vdW-DF2": 0.38, "RPBE": 0.49}, {"member": "β-Si₃N₄(0001) with 6.0 NH₂ and 6.0 NH per nm²", "r²SCAN+rVV10": 0.56, "HSE06-D3(BJ)": 0.47, "rev-vdW-DF2": 0.3, "RPBE": 0.95}], "agreement": {"margin": 0.03, "all methods but RPBE": {"on_each_member's_sign": {"agree": 2, "disagree": 1, "too_close_to_tell": 2}, "on_each_pair's_order": {"agree": 3, "disagree": 6, "too_close_to_tell": 1}}, "all methods": {"on_each_member's_sign": {"agree": 2, "disagree": 2, "too_close_to_tell": 1}, "on_each_pair's_order": {"agree": 2, "disagree": 7, "too_close_to_tell": 1}}, "HSE06-D3(BJ) against r²SCAN+rVV10": {"on_each_member's_sign": {"agree": 3, "disagree": 0, "too_close_to_tell": 2}, "on_each_pair's_order": {"agree": 8, "disagree": 2}, "mean_difference": -0.042, "mean_absolute_difference_as_percent_of_the_mean_size": 64.4, "mean_absolute_difference_in_changes_between_members_as_percent_of_their_mean_size": 77.0}, "rev-vdW-DF2 against r²SCAN+rVV10": {"on_each_member's_sign": {"agree": 4, "disagree": 0, "too_close_to_tell": 1}, "on_each_pair's_order": {"agree": 6, "disagree": 4}, "mean_difference": -0.124, "mean_absolute_difference_as_percent_of_the_mean_size": 81.5, "mean_absolute_difference_in_changes_between_members_as_percent_of_their_mean_size": 86.0}, "ωB97M-V against r²SCAN+rVV10": {"on_each_member's_sign": {"agree": 0, "disagree": 0, "too_close_to_tell": 2}, "on_each_pair's_order": {"agree": 0, "disagree": 0, "too_close_to_tell": 1}, "mean_difference": -0.08, "mean_absolute_difference_as_percent_of_the_mean_size": 90.9, "mean_absolute_difference_in_changes_between_members_as_percent_of_their_mean_size": 90.9}, "RPBE against r²SCAN+rVV10": {"on_each_member's_sign": {"agree": 3, "disagree": 1, "too_close_to_tell": 1}, "on_each_pair's_order": {"agree": 7, "disagree": 3}, "mean_difference": 0.396, "mean_absolute_difference_as_percent_of_the_mean_size": 146.7, "mean_absolute_difference_in_changes_between_members_as_percent_of_their_mean_size": 88.8}}}]}